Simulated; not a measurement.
{"formula": "PtCu4Au", "space_group": "Immm", "property": "electric field gradients and quadrupole couplings", "method": {"name": "r²SCAN", "program": "dft", "known_error": "These runs use's own PAW data, which differ from the ground state's."}, "notes": ["The gradients are for atoms at rest. Vzz is the tensor's principal value of largest size. A coupling is the size of eQVzz/h, for the isotope's tabulated quadrupole moment Q (Stone, IAEA, INDC(NDS)-0833, 2021).", "Spin–orbit coupling is left out, which can move the gradients at and beside Pt and Au. In our tests it moved some heavy elements' by next to nothing, and Bi's in Bi₂Se₃ by over half.", "We haven't compared a gradient at Pt with measurement, so the known error doesn't cover it."], "caution": "Some of these results are doubtful; see the notes after them.", "structure": {"cell": {"a": 4.14, "b": 5.371, "c": 7.169}, "sites": [["Pt", "2a", 0, 0, 0], ["Cu", "8l", 0, 0.2576, 0.3334], ["Au", "2d", 0.5, 0, 0.5]], "relaxed_in": "r²SCAN", "starting_structure": "a calculated one from the Alexandria database"}, "values": {"sites": {"Pt": {"Vzz_1e21_V_per_m2": -16.4, "asymmetry": 0.13}, "Cu": {"Vzz_1e21_V_per_m2": 2.21, "asymmetry": 0.14, "isotope": "63Cu", "quadrupole_coupling_size_MHz": 11.7, "highest_NQR_line_MHz": 5.9}, "Au": {"Vzz_1e21_V_per_m2": -27.7, "asymmetry": 0.07, "Vzz_axis": "along b (towards a neighbouring Pt)", "isotope": "197Au", "quadrupole_coupling_size_MHz": 366, "highest_NQR_line_MHz": 183}}}, "ground_state": {"method": "r²SCAN", "program": "dft", "energy_above_hull_meV_per_atom": 75, "magnetic_order": "none"}, "notes_on_the_results": {"notes": ["By Löwdin's projections in the DFT code, Au's d orbitals hold 9.72 electrons, and dxy + dx²−y² − (dxz + dyz)/2 − dz² is +0.05, with z along the axis of Vzz. These counts move charge from anions to cations, so they compare only between sites with like neighbours, and to about 0.03 electron. A positive imbalance makes Vzz more positive, but uneven p orbitals, which aren't counted, often outweigh it.", "The gradient at Pt is what is left of large parts that cancel.", "The gradient at Au is less sure than the known error says. Those of linear gold(I) were 11 to 38% too small, and those of square-planar gold(III) up to 1.9 mm/s off, most of all where the measured one is near zero.", "At Pt and Cu, a coarser mesh of k-points may change the gradient by up to a quarter, or by 0.04 × 10²¹ V/m² where it is small."]}, "run_times": {"this_property": ["r²SCAN single point with electric field gradients (6 atoms, 4,800 k-points): 50 s on 4 vCPUs (Intel Xeon).", "r²SCAN single point with electric field gradients on a coarser k-mesh as a check (6 atoms, 2,592 k-points): 46 s on 4 vCPUs (Intel Xeon).", "r²SCAN single point (6 atoms, 1,152 k-points): 39 s on 4 vCPUs (Intel Xeon).", "Together these used 9.0 vCPU-minutes."]}}